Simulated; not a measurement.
{"formula": "Cr3MnAl2", "space_group": "P4mm", "property": "magnetic ordering temperature, exchange couplings and magnons", "method": {"name": "r²SCAN linear response, with a classical Monte Carlo", "program": "The DFT code and UppASD 6.0.2"}, "notes": ["The spins are turned slightly, with all the electrons free to relax, and the energy is mapped on E = −Σ J e·e over pairs of unit vectors, so a positive J favours parallel spins.", "The model leaves out anisotropy, which can hold a collinear order against a small gain.", "The Curie–Weiss temperature is much rougher than an ordering temperature, and can have the wrong sign where couplings compete.", "A coupling's neighbours are the number of such pairs that an atom of its first site has, on average.", "An element's sites are numbered as they come in the structure.", "The remaining notes are on the crystal's structure and ground state.", "r²SCAN puts the magnetic metals Cr, Fe and Co too low in energy beside many of their compounds, so one that has been made can seem unstable, most of all where that element is among its competing phases.", "r²SCAN can give a metal moments that are too large, or that the real one lacks, and can choose the wrong order.", "r²SCAN's large moments on Cr made several metals' volumes over 5% too large in our tests."], "caution": "Some of these results are doubtful; see the notes after them.", "values": {"curie_temperature_K": null, "mean_field_temperature_K": null, "curie_weiss_temperature_K": -3150, "model_keeps_the_order": false, "magnon_bandwidth_meV": null, "mean_spins_with_what_they_induce_μB": {"Cr1": 2.62, "Cr2": 2.55, "Cr3": 2.62, "Mn": 3.22}, "chief_couplings": [{"pair": "Cr2–Cr3", "distance_Å": 2.53, "neighbours": 4, "spins": "opposed", "J_meV": -151.7}, {"pair": "Cr1–Mn", "distance_Å": 2.55, "neighbours": 4, "spins": "opposed", "J_meV": -65.8}, {"pair": "Cr1–Cr1", "distance_Å": 3.05, "neighbours": 4, "spins": "parallel", "J_meV": -35.0}, {"pair": "Cr1–Cr1", "distance_Å": 4.31, "neighbours": 4, "spins": "parallel", "J_meV": -29.3}, {"pair": "Cr2–Cr2", "distance_Å": 3.05, "neighbours": 4, "spins": "parallel", "J_meV": 1.8}, {"pair": "Cr3–Cr3", "distance_Å": 3.05, "neighbours": 4, "spins": "parallel", "J_meV": -16.9}, {"pair": "Mn–Mn", "distance_Å": 3.05, "neighbours": 4, "spins": "parallel", "J_meV": -75.3}, {"pair": "Cr3–Mn", "distance_Å": 3.05, "neighbours": 1, "spins": "parallel", "J_meV": -219.0}, {"pair": "Cr3–Mn", "distance_Å": 4.31, "neighbours": 4, "spins": "parallel", "J_meV": 44.6}, {"pair": "Cr1–Cr2", "distance_Å": 3.07, "neighbours": 1, "spins": "parallel", "J_meV": -70.2}]}, "structure": {"cell": {"a": 3.049, "c": 8.81}, "sites": [["Cr", "1a", 0, 0, 0], ["Cr", "1a", 0, 0, 0.348], ["Cr", "1b", 0.5, 0.5, 0.4979], ["Mn", "1b", 0.5, 0.5, 0.8444], ["Al", "1a", 0, 0, 0.6728], ["Al", "1b", 0.5, 0.5, 0.1743]], "relaxed_in": "r²SCAN", "starting_structure": "a calculated one from the Materials Project"}, "ground_state": {"method": "r²SCAN", "program": "dft", "energy_above_hull_meV_per_atom": 49, "magnetic_order": "ferrimagnetic"}, "notes_on_the_results": {"notes": ["In this calculation it is a metal.", "All of one atom's couplings add up to: Cr1 +238, Cr2 +730, Cr3 +583, Mn +127 meV. In such a sum each counts as positive where it favours this order. The model fades them out between 12 and 24 Å, and each sum is of the faded ones, though the chief couplings are given whole. Couplings that aren't listed change these sums markedly. In the model, parallel spins lie 619 meV per spin above this order, with the structure held.", "Cooled in UppASD, the model ends in a spiral or canted state, 62 meV per spin below this order. That gain is 22.9% of the cooled state's energy. In that state the Mn–Mn pairs at 3.05 Å that are parallel in this order have a mean cosine of −0.97, and the Cr3–Mn pairs at 3.05 Å that are parallel in this order have a mean cosine of −0.73.", "In a classical Monte Carlo (UppASD) the cooled state orders at 1290 K, against 2740 K in mean field. Since that state isn't the collinear order that was calculated, neither of its temperatures is given as a value. Couplings from small turns may not hold so far from the calculated order, so they suggest only that turning some spins would lower it. In a ferrimagnet the Curie–Weiss temperature describes only the susceptibility far above the transition, and says little about the transition itself.", "The response is on a k-mesh of 1,024 points, with a smearing of 0.1 eV.", "A metal's distant couplings converge slowly. In our test on 142 metals of up to 16 atoms, by the force theorem, a k-mesh 1.5 times as fine, with the couplings faded out by 36 Å, changed the mean-field temperature by a median 1%. It changed those stiffnesses and magnon speeds that we would give as values by a median 3%, and one in ten by over 14%, and it reversed the order's stability against small turns in 9 of the metals."]}, "run_times": {"this_property": ["r²SCAN single point (6 atoms, 243 k-points, spin-polarised, light settings): 9 s on 4 vCPUs (AMD EPYC).", "r²SCAN single point with exchange couplings (6 atoms, 1,024 k-points, spin-polarised): 20 min on 8 vCPUs (Intel Xeon).", "UppASD, classical Heisenberg Monte Carlo temperature scan with the model's ground state (4 spins and 5,700 couplings per cell, supercells of some thousands of spins): 18 min on 4 vCPUs (AMD EPYC).", "Together these used 3.9 vCPU-hours."]}}